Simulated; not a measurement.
{"formula": "BaBS3", "space_group": "P1", "property": "refractive index and optical absorption", "method": {"name": "r²SCAN+rVV10 by independent particles, moved to HSE06's gap, without excitons, local fields, phonons or spin–orbit coupling", "program": "dft", "known_error": "In our tests on 54 crystals with direct gaps over 1.2 eV, it missed the refractive index measured below the gap by 3% on average, while Abbe numbers were about a quarter too high, and absorption near the edge was often only half the measured."}, "notes": ["Local fields, which are strong in a molecule or a molecular ion, would lower the index most along its bonds, and can halve the birefringence.", "The onsets share the error of HSE06's gap. In our tests on 150 semiconductors to which it gave 1 to 4 eV, HSE06 missed the measured gap by 0.3 eV on average, and was up to about 1 eV too narrow in ionic ones.", "Coordinates of k are in the reciprocal axes of the conventional cell.", "The remaining notes are on the crystal's structure and ground state.", "The gap in r²SCAN+rVV10 is typically 20 to 30% too narrow, by our tests."], "caution": "The crystal's structure or ground state is in some doubt; see the notes after the results.", "values": {"refractive_index_at_long_wavelengths": 2.16, "electronic_permittivity": 4.67, "refractive_index_at_589_nm": 2.26, "refractive_index_at_589_nm_by_polarisation": {"at 19° from c": 2.08, "at 55° from a": 2.32, "at 18° from b": 2.36}, "birefringence_at_long_wavelengths": 0.241, "birefringence_at_589_nm": 0.281, "abbe_number": 16, "onset_of_direct_absorption_at_1_per_μm_eV": 3.5, "onset_above_band_gap_eV": 0.22, "onset_of_direct_absorption_at_10_per_μm_eV": 3.82, "direct_absorption_at_589_nm_per_μm": 0, "efficiency_of_an_ideal_solar_cell_0.5_μm_thick_by_direct_absorption_percent": 1.2}, "structure": {"cell": {"a": 6.174, "b": 6.401, "c": 7.58, "alpha": 88.75, "beta": 77.74, "gamma": 59.67}, "sites": [["Ba", "1a", 0, 0, 0], ["Ba", "1a", 0.0525, 0.5237, 0.549], ["B", "1a", 0.4355, 0.2077, 0.843], ["B", "1a", 0.5421, 0.7387, 0.2769], ["S", "1a", -0.0173, 0.0693, 0.573], ["S", "1a", 0.112, 0.4404, 0.9519], ["S", "1a", 0.4647, 0.5396, 0.2138], ["S", "1a", 0.5771, 0.8927, 0.8614], ["S", "1a", 0.608, 0.3392, 0.6987], ["S", "1a", 0.6141, 0.9341, 0.3537]], "relaxed_in": "r²SCAN+rVV10", "starting_structure": "a calculated one from the Alexandria database"}, "ground_state": {"method": "r²SCAN+rVV10", "program": "dft", "energy_above_hull_meV_per_atom": 97, "magnetic_order": "none"}, "notes_on_the_results": {"notes": ["Every transition is moved up by 0.69 eV, which makes the least direct gap 3.46 eV, as in HSE06. The band gap in HSE06 is 3.29 eV, and without phonons nothing is absorbed between the two.", "The transition across r²SCAN+rVV10's least direct gap, at the zone-boundary point k = (0, 0.5, 0), is weak: its Kane energy 2|p|²/m is 0.16 eV, as a mean over polarisations. The first transition at that point whose mean Kane energy is 1 eV or more lies 1.35 eV higher.", "Some polarisation reaches 1 per μm at 3.47 eV, and at 3.64 eV all of them do, a spread of 0.17 eV. The first polarisation lies nearly perpendicular to the ab plane and the last at 40° from a, 80° apart.", "Up to 10 eV, the mean ε₂, smoothed by 0.1 eV, has a peak of 5.8 at 6.5 eV.", "The remaining notes are on the crystal's structure and ground state.", "The crystal's relaxation moved far from the starting structure.", "Another structure of this formula, one from Alexandria in space group P1 too but with its atoms arranged differently, lies 42 meV per atom below the crystal."]}, "run_times": {"this_property": ["HSE06 single point with band energies (10 atoms, 48 k-points, bands at 6 k-points): 17 s on 16 vCPUs (AMD EPYC).", "r²SCAN+rVV10 single point with independent-particle optics (10 atoms, 80 k-points, 88 bands, k·p interpolation between the k-points): 69 s on 4 vCPUs (AMD EPYC).", "r²SCAN+rVV10 single point with independent-particle optics (10 atoms, 80 k-points, 1 k-point for the optics, 31 empty bands): 20 s on 16 vCPUs (AMD EPYC).", "Together these used 14 vCPU-minutes."]}}